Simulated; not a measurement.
{"formula": "Tm2Al3Si2", "space_group": "C2/m", "property": "optical response and colour of a metal", "method": {"name": "r²SCAN", "program": "our DFT code", "known_error": "In our tests on 21 metals, its reflectance near 633 nm missed the measured one by 4 percentage points in the median, but by 19 to 28 in copper, TiN and AuAl₂, and in an earlier test by 38 in VN."}, "notes": ["The spectrum is that of independent particles, without local fields or spin–orbit coupling. The free electrons' damping isn't calculated, but taken as 0.1 eV. The transitions between bands are smeared by 0.1 eV, and their lifetimes, which would smooth peaks and dips, are left out.", "A reflectance is a flat surface's at normal incidence, and the colour is that of its mirror reflection in daylight. They and ε are means over polarisations. The film is free-standing and has that mean ε, and the sunlight is AM1.5G. The sphere is far smaller than the wavelength, and a value for a range is a mean over photon energy.", "The 4f electrons of Tm are held in the core, so every transition from or to them is missing.", "The lowest plasmon is taken as the first energy at which ε₁ rises through zero with an ε₂ under 2, or under 5 if that zero is sharp. The strongest peak of energy loss can lie far higher. Over 8 eV ε₁ often grazes zero, so the plasmon can be many eV wide, and another zero could have counted. Its energy hasn't been tested against measurement.", "The remaining notes are on the crystal's structure and ground state.", "Tm is calculated as trivalent, with its 4f electrons held in the core, so their moment and levels are left out. Its PAW file is pslibrary's, regenerated with an added f projector that was set by agreement with VASP."], "structure": {"cell": {"a": 10, "b": 3.994, "c": 6.53, "beta": 100.5}, "sites": [["Tm", "4i", 0.3807, 0, 0.6774], ["Al", "2a", 0, 0, 0], ["Al", "4i", 0.306, 0, 0.1321], ["Si", "4i", 0.0934, 0, 0.6396]], "relaxed_in": "r²SCAN", "starting_structure": "a measured one from the Crystallography Open Database"}, "values": {"unscreened_plasma_energy_of_free_electrons_eV": 4.48, "least_unscreened_plasma_energy_over_polarisations_eV": 4.03, "polarisation_of_plasmon_and_onset": "in the direction in which the crystal conducts best", "lowest_plasmon_eV": 15.99, "interband_onset_eV": null, "reflectance_percent": {"450 nm": 58, "550 nm": 58, "633 nm": 57, "650 nm": 57}, "permittivity_at_633_nm": {"ε1": 4.7, "ε2": 29}, "interband_ε2": {"0.5 eV": 35, "0.75 eV": 33, "1 eV": 32, "1.25 eV": 30, "1.5 eV": 30, "2 eV": 29, "3 eV": 22, "5 eV": 8.9}, "colour_CIELAB": {"L*": 81, "a*": 0, "b*": 0, "C*": 0}, "sunlight_absorbed_by_an_opaque_piece_percent": 41, "daylight_through_a_10_nm_film_percent": 15, "width_of_hyperbolic_range_eV": 0.0, "absorption_of_a_small_sphere_in_water_um2_per_um3": {"400 to 700 nm": 10, "700 to 1350 nm": 4.1}, "mean_interband_ε2_from_800_to_2500_nm": 32}, "ground_state": {"method": "r²SCAN", "program": "our DFT code", "energy_above_hull_meV_per_atom": 0, "magnetic_order_without_4f_moments": "none"}, "notes_on_the_results": {"notes": ["The free electrons' plasma energy is 4.48 eV (4.9 at 34° from a, 4.5 along b and 4.0 at 24° from c). The plasmon is given for light polarised in the direction in which the crystal conducts best. That polarisation's ε₁ first rises through zero at 1.00 eV, but with an ε₂ of 31 that is too damped to count as a plasmon. The lowest zero that is sharp, or has little loss, is the plasmon at 15.99 eV.", "Up to 8 eV, the mean ε₂ of the transitions between bands has a local peak of 36 at 0.6 eV. For light polarised in the direction in which the crystal conducts best, the ε₂ of the transitions between bands is already over 1 at 0.3 eV, the lowest energy that is looked at, so no onset is given. A clear window, in which it stays under 1 just above the plasmon, is looked for only where the plasmon lies under 5 eV.", "At 633 nm, depending on the polarisation, the reflectance runs from 55 to 61%, a contrast of 6 points.", "The absorption of a small sphere of it in water has no strong, clear peak between 0.5 and 5 eV, but rises to 50 μm² per μm³ by 5 eV. The sphere's plasmon needs ε₁ near −3.5 and a small ε₂.", "From 2.20 eV to 2.79 eV, ε₁ is negative for one polarisation and positive for another, and that is the widest of several such stretches. But to count as hyperbolic it has to be larger in size than ε₂ in both, and no such range is 0.05 eV wide. Within that stretch it comes nearest at 2.48 eV, where ε is −4.2 + 29i along c and 3.0 + 22i along b."]}, "run_times": {"this_property": ["Our DFT code, r²SCAN single point with independent-particle optics (7 atoms, 576 k-points, 48 empty bands): 5.3 min on 4 vCPUs (AMD EPYC)."]}}